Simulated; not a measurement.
{"formula": "Cu2Al2Te3S", "space_group": "C2", "property": "point defect", "of": {"defect": "Te vacancy", "site": ["Te", "2a", 0, 0.7277, 0]}, "method": {"name": "HSE06 supercell at one k-point, with the atoms held where r²SCAN+rVV10 left them after a search in PBEsol, and corrected for its size", "program": "VASP 6.6.1, with our DFT code for the band gap and the permittivities, and pydefect 0.10.1 for the correction", "known_error": "Seven anion vacancies' levels were 0.5 eV from measured ones on average."}, "notes": ["Charges from +2 to −4 were calculated, in a supercell of 48 atoms whose images lie 10.9 Å apart. There, at one mean-value k-point, away from Γ, VASP relaxed 22 defect structures with PBEsol, and then, with r²SCAN+rVV10, the best at each charge that the defect held. A relaxation stops, often at its first step in the second functional, once it is predicted to gain under 4 meV more in the first or 8 meV in the second, and that gain is counted. One that runs out of steps may have up to 50 meV left. The size correction (after Kumagai and Oba) uses a static permittivity of 9.6 to 10.1 by axis. Of two sites it is on the one that is lowest at a charge of +2, by 0.62 eV in PBEsol. Its other charges were started only there, and on another site its levels may differ.", "Only the nearest neighbours are listed, so longer bonds may be left out.", "The remaining notes are on the crystal's structure and ground state.", "r²SCAN+rVV10 puts Cu's and Ag's filled d levels too high, so such a compound's gap is typically 0.6 to 1.1 eV too narrow, and can close."], "caution": "Some of these results are doubtful; see the notes after them.", "structure": {"cell": {"a": 12.879, "b": 5.823, "c": 5.836, "beta": 116.21}, "sites": [["Cu", "4c", 0.1137, 0, 0.8369], ["Al", "4c", 0.1178, 0.4522, 0.387], ["Te", "2a", 0, 0.7277, 0], ["Te", "4c", 0.2496, 0.7212, 0.7611], ["S", "2b", 0, 0.229, 0.5]], "relaxed_in": "r²SCAN+rVV10", "starting_structure": "a calculated one from the Open Quantum Materials Database"}, "values": {"host_band_gap_eV": 2.06, "stable_charges": [2, 0, -1, -2], "further_charges_may_be_stable": true, "transition_levels": [{"charges": "+2/0", "above_valence_band_eV": 0.39, "below_conduction_band_eV": 1.67}, {"charges": "0/-1", "above_valence_band_eV": 1.37, "below_conduction_band_eV": 0.69}, {"charges": "-1/-2", "above_valence_band_eV": 1.49, "below_conduction_band_eV": 0.57}]}, "ground_state": {"method": "r²SCAN+rVV10", "program": "our DFT code", "energy_above_hull_meV_per_atom": 33, "magnetic_order": "none"}, "notes_on_the_results": {"notes": ["VASP then ran HSE06 on six of the defect's structures and on the perfect cell, with the atoms held. Those are the states that were stable in r²SCAN or might become so, and the hybrid hasn't tested any other charge. The valence-band top is the perfect cell's highest level, moved by r²SCAN's step from its k-point to the true top, and the gap of 2.1 eV is HSE06's by our DFT code. These values leave out spin–orbit coupling, which narrows the ground state's gap by 0.07 eV.", "As the Fermi level rises through the gap, the defect's charge seems to go from +2 to 0, then −1, then −2. (+2/0) lies 0.39 eV above the valence-band top and 1.67 eV below the conduction-band bottom. It takes more than one electron at once (negative U), and there the charge +1 lies 0.67 eV higher. (0/−1) lies 1.37 eV above the valence-band top and 0.69 eV below the conduction-band bottom. (−1/−2) lies 1.49 eV above the valence-band top and 0.57 eV below the conduction-band bottom.", "Counting from the valence-band top, the study from r²SCAN+rVV10's energies, in the same gap, has (+2/0) at 0.48 eV; (0/−1) at 1.15 eV; (−1/−2) at 1.64 eV.", "At a charge of +2, one Al atom nearby moves 1.2 Å away from the site, and then has 1 S at 2.25 Å, 2 Te at 2.59 Å and 1 Cu at 2.62 Å, while one other Al atom moves 1.2 Å away from the site. At a charge of 0, its 2 nearest Cu (at first 2.61 Å away) move about 0.55 Å outwards, and its 2 nearest Al (at first 2.64 Å away) move about 0.5 Å inwards. At a charge of −1, with one unpaired electron and 68% of the atoms' spin on two Al, two Cu and two Te, one Cu atom nearby moves 1.7 Å towards the site, and then has 1 Cu at 2.35 Å, 2 Al at 2.52 to 2.72 Å and 1 Te at 2.69 Å, while one other Cu atom moves 1.6 Å towards the site. At a charge of −2, one Cu atom nearby moves 1.8 Å towards the site, and then has 1 Cu at 2.33 Å, 2 Al at 2.42 to 2.68 Å and 1 Te at 2.73 Å, while one other Cu atom moves 1.6 Å towards the site.", "The study in r²SCAN has these doubts, which the hybrid hasn't tested. A separate search, for the crystal's doping limits, found this defect lower, with a formation energy at the valence-band top of 3.67 eV at a charge of −1, though perhaps on another site. So a stable charge or a level may be missing or wrong here.", "The charge −1 is stable by only 0.06 eV, which is within this method's error, so it may not be stable at all."]}, "run_times": {"this_property": ["Our DFT code, r²SCAN single point, 2 runs (8 atoms): 8 s (48 k-points) and 55 s (200 k-points) on 4 vCPUs.", "Our DFT code, r²SCAN single point with band energies, 3 runs (8 atoms): from 7 s (48 k-points, bands at 20 k-points) to 31 s (48 k-points, bands at 106 k-points) on 4 vCPUs, summing to 51 s.", "Our DFT code, HSE06 single point with band energies (8 atoms, 75 k-points, bands at 3 k-points): 91 s on 16 vCPUs (AMD EPYC).", "Our DFT code, r²SCAN DFPT Γ-point phonons, permittivity and Born charges with their ground state (8 atoms, 128 k-points, further k-points of its own for the field's response): 1.9 min on 16 vCPUs (AMD EPYC).", "pydefect, finite-size charge corrections, 31 runs: 2 to 5 s each on 4 vCPUs (AMD EPYC), summing to 80 s.", "Its runs, timed or not, include those on the perfect crystal, and the semilocal search for the defect's structures."]}}